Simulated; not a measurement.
{"formula": "KAgBe2F6", "space_group": "C2/c", "property": "effective masses", "method": {"name": "r²SCAN without spin–orbit coupling or phonons, as the bare bands' conductivity masses, averaged over each edge's carriers at 300 K", "program": "The DFT code and BoltzTraP2 26.3.1", "known_error": "We have no test on bands as narrow as its holes', whose masses depend strongly on the functional, and whose real carriers often hop as small polarons, while in our tests the electrons' masses of 12 semiconductors were 8% off HSE06's."}, "notes": ["A carrier's mass is the harmonic mean over directions.", "The distance to the next band is the least at one k-point, among the states within 0.1 eV of the edge.", "Values are capped at 50 mₑ. A heavier mass is only rough, and the interpolation's noise can make it far too light.", "Coordinates of k are in the reciprocal axes of the conventional cell.", "The remaining notes are on the crystal's structure and ground state.", "r²SCAN puts Cu's and Ag's filled d levels too high, so such a compound's gap is typically 1 to 2 eV too narrow, and can close."], "structure": {"cell": {"a": 10.161, "b": 10.258, "c": 4.935, "beta": 91.88}, "sites": [["K", "4e", 0, 0.1842, 0.25], ["Ag", "4e", 0, 0.5954, 0.25], ["Be", "8f", 0.2145, 0.086, 0.7581], ["F", "8f", 0.1368, 0.4042, 0.2334], ["F", "8f", 0.141, 0.2136, 0.745], ["F", "8f", 0.1649, 0.0033, 0.0093]], "relaxed_in": "r²SCAN", "starting_structure": "a calculated one from the Alexandria database"}, "values": {"electron_mass_mₑ": 0.88, "electron_masses_by_direction_mₑ": {"along c": 0.76, "along b": 0.94, "along a": 0.97}, "electron_density_of_states_mass_mₑ": 0.86, "effective_density_of_conduction_states_at_300_K_per_cm3": 2e+19, "conduction_bottom_at": "Γ", "distance_to_the_next_conduction_band_eV": 2.52, "hole_mass_mₑ": 8.9, "hole_masses_by_direction_mₑ": {"along a": 5.8, "along b": 6.1, "normal to the ab plane": "over 50"}, "hole_density_of_states_mass_mₑ": 17, "effective_density_of_valence_states_at_300_K_per_cm3": 1.7e+21, "valence_top_at": "zone-boundary point k = (0, 1, 0)", "distance_to_the_next_valence_band_eV": 0.0}, "ground_state": {"method": "r²SCAN", "program": "dft", "energy_above_hull_meV_per_atom": 7, "magnetic_order": "none"}, "notes_on_the_results": {"notes": ["Holes, whose edge lies at the zone-boundary point k = (0, 1, 0): 5.85 mₑ along a, 6.11 along b and 650 normal to the ab plane, with a harmonic mean of 8.92. Their density-of-states mass, with all bands and valleys, is 16.6 mₑ. At the edge's own wavevector, the next band lies 0.01 eV lower. Among the states within 0.1 eV of the edge, that vertical distance falls to zero."]}, "run_times": {"this_property": ["r²SCAN single point with band energies, 5 runs (20 atoms, 40 k-points): from 8 s (bands at 64 k-points) to 27 s (bands at 320 k-points) on 16 vCPUs (Intel Xeon), summing to 85 s.", "BoltzTraP2, band interpolation and Boltzmann transport (20 atoms, 5 bands, 485 irreducible k-points): 7 s on 4 vCPUs (Intel Xeon).", "Together these used 23 vCPU-minutes."]}}